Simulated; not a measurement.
{"film": "amorphous In–Ga oxide (In:Ga = 2:1)", "defect": "an oxygen vacancy", "series": "Oxygen vacancies in amorphous In–Ga oxide (In:Ga = 2:1), from site to site", "method": "Plane-wave PAW DFT in our DFT code, at the one k-point (¼, ¼, ¼) and at the film's own fixed lattice. r²SCAN found the structures, with the middle of a smooth cutoff at 330 eV in the searches and then at 540 eV. HSE06, DD-PBE0 and HISS are single points at those structures, at 510 eV. DD-PBE0 has 1/ε∞ = 0.259 of exact exchange, by the film's calculated ε∞, and HISS is a double range-separated hybrid. An even number of electrons was relaxed without spin, and then tested for a lower magnetic state in r²SCAN, but in the hybrids only at saddles with a narrow gap. \"HSE06, relaxed\" is no single point, but has each structure converged again in HSE06. At each charge DFT relaxed starting structures about the site, and for a full shell that stayed there a learned potential proposed more. The lowest form at the site was taken, which needn't be the lowest in the cell. Where hops were searched, it then settled, step by step, into any lower minimum that it reaches with its electrons kept, either over less than 0.2 eV or, if that minimum is no hop away, by a way no higher than its lowest hop. Values are for the settled form unless they say otherwise. A vacancy lies at that O site of the perfect film which is left over when all O are matched to those by the least movement, so it can move while trapped electrons stay on some of the same metals. An ionised one often settles at another site, and its main level then includes that move. Annealing, which wasn't done, would let an ionised one find lower sites and the glass close up further about it, and so raise its levels. A formation energy has the Fermi level at the conduction edge, counts O from ½O₂ and H from ½H₂ at rest, and has Kumagai and Oba's correction for a charge's images. A level (q/q′) is the Fermi level at which those charges tie. Levels are counted from the same method's conduction edge in the perfect cell, with its atoms at rest, so a negative one is in the gap and a positive one in the band. That edge is at Γ, from a 2×2×2 mesh. Electrons that spread over more than a quarter of the atoms are the band's, and give no value. Atoms' shares and charges, lengths and harmonic wavenumbers are r²SCAN's. A free energy adds the ideal gas and three modes for each atom that comes or goes, and no other change in the film's vibrations or edges. To see whether the glass itself had relaxed, each full shell's form was undone, with any missing O put back in the best of up to 25 holes. A form one hop away wasn't, and may include such a gain. It's the end of one of the lowest few hops, and others may end lower. In, Ga and Zn count as bonded to O within 2.65, 2.35 and 2.5 Å, and to H within 2.45, 2.2 and 2.25. A bond to O is broken or made if it passes that by 0.15 Å on both sides. Coordinates are in Å from the O, the vacant site, the H or the middle of two H.", "film's_making": "The film is modelled by 8 cubic, periodic and stoichiometric cells of 180 atoms, with no surface and no hydrogen of their own. A learned potential cooled each from a melt, at 10 K/ps from 1,900 to 700 K, at no pressure. r²SCAN relaxed the cells to zero pressure, though a cube keeps a shear stress of about 1 GPa, and aged them: it put a vacancy (neutral, and +2) or a proton at each O, or a hydride beside each metal atom, relaxed, undid that and relaxed again, and kept any form that was over 0.04 eV lower with no O–O or metal–metal bond. A wider search can still find lower ones. A sputtered or ALD film isn't made so, and its structure may differ.", "known_errors": "At 34 sites r²SCAN's search was repeated with twice the effort and another seed. Of their 60 forms, 49 kept their energy within 0.05 eV. Seven came out lower, by up to 0.4 eV (about 30% of r²SCAN's gap), and four higher, by up to 0.75. Forms in five compositions were relaxed again in cells eight times as large, in r²SCAN at the lower cutoff and with no new search. Some bare vacancies then gave their electrons to the band, and fell by 0.4 to 1.5 eV (30% of r²SCAN's gap or more), so the small cell can hold forms that a film wouldn't. They were all three neutral ones whose filled level lay within 0.3 eV of the conduction edge, three of 13 from there to 0.7, and seven of nine at +1 within 0.6, but none of 13 deeper forms. With electrons kept at the defect, 39 levels moved by 0.05 eV (root mean square; 4% of that gap), and 81 formation energies by 0.06, but 20 others, in which more than five atoms move over 0.5 Å, by 0.18 (15%). At the same structures, 16 r²SCAN levels differed in VASP by 0.04 eV, and 40 formation energies by 0.07 (root mean squares; 3 and 5% of the gap). From each method's conduction edge, 29 levels lay on average 0.57 eV higher in r²SCAN than in the RPA with G₀W₀'s edge, and 0.40 higher in HSE06 (19 and 14% of G₀W₀'s gap). DD-PBE0's and HISS's differed from the RPA's by 2 and 5% of it (root mean squares), though their gaps are 17% wider. Where the ionised vacancy barely stays at its site, how far it settles depends on the search. ", "lab_check": "We found no measured thermodynamic level or formation energy of this defect in an amorphous film, so those and their trends with composition are unchecked. In crystalline ZnO, each method makes the vacancy deep, with no stable +1 charge, as is observed. Its filled level's depth there was 32% (1.0 eV) less than its absorption peak's energy in HSE06, which misses our bar of 0.8 eV, and 9 to 11% less in DD-PBE0 and HISS. With no bar set, 53 neutral vacancies' filled levels in amorphous InGaZnO₄ were compared with the mean optical depths of states in two sorts of transistor, which were put down to vacancies only by comparison with DFT. On average HSE06's were 17 and 31% too shallow, DD-PBE0's 36 and 13% too deep, and HISS's within 15%. HSE06's gap of amorphous InGaZnO₄ is 21% under measured ones, and DD-PBE0's and HISS's are 8 to 9% over.", "cell": {"atoms": "In48 Ga24 O108", "side_Å": 13.11, "film's_density_g/cm³": 6.44}, "site": "cell 8, site 176 (In2Ga), an O that was chosen at random, apart from its cell's others, but its defect then led to a lower form of the cell, in which it needn't be a typical one", "that_O_in_the_perfect_film": {"its_metals_(and_how_many_O_each_has)": "Ga at 1.86 Å (4 O), In at 2.08 Å (5 O), In at 2.31 Å (6 O)", "Bader_charge_e": -1.3, "electron's_potential_energy_over_the_mean_at_O_eV": 0.19, "atoms_within_3.5_Å_xyz": "O 0.00 0.00 0.00; Ga -0.95 -1.58 -0.22; In 1.19 0.31 1.67; In 0.59 0.00 -2.24; O -0.13 -1.93 -1.83; O 2.66 1.30 0.23; Ga -1.66 1.68 1.88; O -1.03 1.45 -2.48; O -0.40 -2.90 0.95; O -0.43 0.70 3.02; O -2.17 2.29 0.12; O -2.73 -1.57 -0.67; O -2.74 0.02 1.76; O 2.05 -1.52 2.22; O 1.52 2.05 -2.37"}, "cell's_gap_eV": {"r²SCAN": 1.23, "HSE06": 2.26, "DD-PBE0": 3.04, "HISS": 3.26, "HSE06, relaxed": 2.34}, "calculated_static_permittivity_in_the_correction": 14.8, "charges": [{"charge": "+2", "starting_structures": "28, of which 4 went to another place or bonding", "film's_change": {"furthest_move": "O by 1.43 Å", "move_over_0.5_Å": "3 O", "bonds_broken": "1 In–O and 1 Ga–O", "bonds_made": "1 Ga–O"}, "atoms_within_3.5_Å_xyz": "O -1.77 0.17 0.73; Ga -1.30 -1.51 0.02; O -0.14 -1.59 -1.41; In 1.31 0.35 1.88; In 0.56 0.04 -2.49; O 2.46 1.27 0.28; Ga -1.46 1.86 1.69; O -0.49 -2.80 1.05; O -1.03 1.51 -2.45; O -0.40 0.67 3.01; O 2.01 -1.54 2.22; O 1.50 2.07 -2.34", "of_which_the_images'_correction_in_r²SCAN_eV": 0.37, "a_lower_form_one_hop_away": {"hop": "the vacancy moves", "barrier_in_r²SCAN_eV": 0.41}}, {"charge": "+1", "starting_structures": "4, of which 4 gave electrons to the conduction band", "no_form": "r²SCAN found none here, and the hybrids weren't tried."}, {"charge": "0", "starting_structures": "34, of which 9 gave electrons to the conduction band", "trapped_electrons": {"of_the_highest_filled_level": "Ga with 3 O has 20% (and gains 0.59 e), In with 4 O has 19% (and gains 0.57 e)", "closest_of_those_metals": "Ga–In at 2.86 Å, against 3.43 in the perfect film"}, "film's_change": {"furthest_move": "Ga by 0.36 Å"}, "atoms_within_3.5_Å_xyz": "Ga -0.78 -1.35 -0.01; In 1.03 0.18 1.59; O 0.06 -1.75 -1.63; In 0.64 -0.01 -2.56; O 2.61 1.24 0.15; O -2.55 -1.45 -0.64; O -0.97 1.44 -2.50; Ga -1.68 1.70 1.92; O -2.14 2.20 0.11; O -0.40 -2.95 0.91; O -0.47 0.73 3.08; O -2.76 0.04 1.81; O 2.06 -1.58 2.21", "trapped_electrons'_Kohn–Sham_level_eV": {"r²SCAN": -0.76, "HSE06": -1.32, "DD-PBE0": -2.05, "HISS": -1.9, "HSE06, relaxed": -1.45}}], "stable_charge_at_the_conduction_edge,_before_any_hop": {"r²SCAN": "+2", "HSE06": "+2", "DD-PBE0": "0", "HISS": "0", "HSE06, relaxed": "+2"}, "those_methods_agree_on_it": false, "notes": ["Adding this defect and undoing it lowered the cell by 0.23 eV in r²SCAN, so the search began again from the lower cell, in which the chosen O may have moved, and all values are counted from that."], "note_on_the_runs": "A run of rough relaxations has up to four, with the time of all and the steps of the longest.", "run_times": ["rough r²SCAN relaxations of a search, in our DFT code, 52 runs (179 to 180 atoms): 40 to 805 s each on 8 vCPUs (AMD EPYC).", "relaxations with a learned potential, and not DFT, 4 runs (179 atoms): 6 to 7 s each on one shared H100.", "r²SCAN relaxation and single point, in our DFT code, 4 runs (179 to 180 atoms): 163 to 256 s each on 8 vCPUs (AMD EPYC).", "rough r²SCAN relaxations of a search, in our DFT code, 16 runs (179 to 180 atoms): 72 to 757 s each on 4 vCPUs (AMD EPYC).", "single points in HSE06, DD-PBE0, HISS, with the search for lower states, in our DFT code, 3 runs (179 to 180 atoms): 42 to 44 s each on one H100.", "HSE06 relaxation and single point, in our DFT code, 3 runs (179 to 180 atoms): 22 to 25 s each on one H100.", "the molecule O₂ in each method, in our DFT code (2 atoms): 82 s on one H200.", "r²SCAN force constants by finite differences, in our DFT code (180 atoms): 189 s on 8 vCPUs (AMD EPYC).", "single points in r²SCAN, HSE06, DD-PBE0, HISS, with the search for lower states, in our DFT code (180 atoms): 137 s on one H100.", "single points in HSE06, with the search for lower states, in our DFT code (180 atoms): 41 s on one H100."]}